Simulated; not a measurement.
{"formula": "TlBr", "space_group": "Pm-3m", "property": "sound speeds, the Debye temperature, and rough estimates of the thermal conductivity", "method": {"name": "Christoffel's equation for sound, starting from the crystal as relaxed in vdW-DF2", "program": "VASP 6.6.1", "run_in": "vdW-DF2", "by_quantity": ["Debye temperature, longitudinal speed of sound, transverse speed of sound: vdW-DF2, from the elastic constants"], "in_general": "The elastic constants, from strained cells in the ground state's own method, give the speeds and the Debye temperature. Cahill's model gives the conductivity of a glass, and Slack's formula a rough one for the crystal, with no scattering calculated and the anharmonicity guessed from Poisson's ratio. In our test on 51 measured crystals, with r²SCAN's elastic constants, Slack's was typically off by a factor of 2.6, either way. The ground state's own program gives the stresses. Our own scripts fit the elastic constants to them, and apply the published formulas."}, "values": {"longitudinal_sound_speed_of_a_polycrystal_in_km/s": 2.15, "shear_sound_speed_of_a_polycrystal_in_km/s": 1.06, "Debye_mean_of_the_sound_speeds_in_km/s": 1.18, "highest_sound_speed_in_any_direction_in_km/s": 2.34, "lowest_sound_speed_in_any_direction_in_km/s": 0.91, "acoustic_impedance_of_a_polycrystal_in_MRayl": 14.1, "Debye_temperature_from_the_elastic_constants_in_K": 107, "least_lattice_thermal_conductivity_at_300_K_by_Cahill's_model_in_W/(m_K)": 0.22, "lattice_thermal_conductivity_at_300_K_by_Slack's_formula_in_W/(m_K)": 0.9}, "structure": {"cell": {"a": 4.153}, "sites": [["Tl", "1a", 0, 0, 0], ["Br", "1b", 0.5, 0.5, 0.5]], "relaxed_in": "vdW-DF2", "starting_structure": "a measured one from the Crystallography Open Database"}, "notes_on_the_results": {"notes": ["Sound, from the elastic constants by VASP's vdW-DF2: in a polycrystal 2.15 km/s lengthwise and 1.06 in shear, from a bulk modulus of 20.4 GPa, a shear modulus of 7.5 GPa and a density of 6.59 g/cm³. Its acoustic impedance is 14.1 MRayl.", "The three waves' speeds in km/s are 2.34, 0.91 and 0.91 along a. Over all directions they range from 0.91 to 2.34.", "Debye temperature: 107 K, from a mean speed of 1.18 km/s, which is over the single crystal's directions and weights the slowest waves most.", "Cahill's model gives 0.22 W/(m K) at 300 K for the conductivity that its lattice would have as a glass, which is roughly the least that it could have.", "Slack's formula gives 0.87 W/(m K) at 300 K, for 2 atoms in the primitive cell and a Grüneisen parameter of 2.03, which is only guessed from Poisson's ratio, 0.34. No scattering of phonons was calculated."]}, "run_times": {"this_calculation": ["The learned potential PET-OMat, finite-difference Hessian to precondition DFT's relaxation, 2 runs (2 atoms): 1 s each on 4 vCPUs (AMD EPYC).", "VASP, vdW-DF2 relaxation in a fixed cell for the elastic constants, 2 runs (2 atoms, 256 k-points, 1 step): 18 to 23 s each on 16 vCPUs (AMD EPYC).", "Together these used 11 vCPU-minutes."]}}